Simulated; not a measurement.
{"formula": "Ni4CuGa3", "space_group": "P4/mmm", "property": "electric field gradients and quadrupole couplings", "method": {"name": "r²SCAN", "program": "our DFT code", "known_error": "In our tests on 74 crystals, 83 quadrupole couplings of various elements lay typically 10% from the measured ones, and within 25% four times in five, though small ones can be far off."}, "notes": ["The gradients are for atoms at rest. Vzz is the tensor's principal value of largest size. A coupling is the size of eQVzz/h, for the isotope's tabulated quadrupole moment Q (Stone, IAEA, INDC(NDS)-0833, 2021). A site's number counts its element's sites in the structure's order.", "The gradient at Ni is less sure than the known error says. In our repeats of gradients over 0.3 × 10²¹ V/m² that passed our other checks, our DFT code's and VASP's sizes differed by over a quarter at 17 of 48 sites of Ni and 12 of 44 of Ir, against 4% of all others."], "caution": "Some of these results are doubtful; see the notes after them.", "values": {"sites": {"Ni": {"Vzz_1e21_V_per_m2": -2.27, "asymmetry": 0.44, "isotope": "61Ni", "quadrupole_coupling_size_MHz": 8.88, "highest_NQR_line_MHz": 4.58}, "Cu": {"Vzz_1e21_V_per_m2": -1.98, "asymmetry": 0.01, "Vzz_axis": "along c", "isotope": "63Cu", "quadrupole_coupling_size_MHz": 10.5, "highest_NQR_line_MHz": 5.27}, "Ga1": {"Vzz_1e21_V_per_m2": -3.6, "asymmetry": 0.01, "isotope": "69Ga", "quadrupole_coupling_size_MHz": 14.9, "highest_NQR_line_MHz": 7.43}, "Ga2": {"Vzz_1e21_V_per_m2": null}, "Ga3": {"Vzz_1e21_V_per_m2": -2.08, "asymmetry": 0.03, "isotope": "69Ga", "quadrupole_coupling_size_MHz": 8.6, "highest_NQR_line_MHz": 4.3}}}, "structure": {"cell": {"a": 3.794, "c": 6.471}, "sites": [["Ni", "4i", 0, 0.5, 0.2524], ["Cu", "1a", 0, 0, 0], ["Ga", "1b", 0, 0, 0.5], ["Ga", "1c", 0.5, 0.5, 0], ["Ga", "1d", 0.5, 0.5, 0.5]], "relaxed_in": "r²SCAN", "starting_structure": "a calculated one from the Alexandria database"}, "ground_state": {"method": "r²SCAN", "program": "our DFT code", "energy_above_hull_meV_per_atom": 28, "magnetic_order": "none"}, "notes_on_the_results": {"notes": ["In 10²¹ V/m², Vzz comes out as +0.1 (asymmetry 0.43) at Ga2. That isn't given as a value, since it changes much with the k-points.", "By Löwdin's projections, Cu's d orbitals hold 9.73 electrons, and dxy + dx²−y² − (dxz + dyz)/2 − dz² is −0.02, with z along the axis of Vzz. These counts move charge from anions to cations, so they compare only between sites with like neighbours, and to about 0.03 electron. A positive imbalance makes Vzz more positive, but uneven p orbitals, which aren't counted, often outweigh it.", "At Ni, Ga1 and Ga3, a coarser mesh of k-points may change the gradient by up to a quarter, or by 0.04 × 10²¹ V/m² where it is small.", "The remaining notes are on the crystal's structure and ground state.", "The crystal's relaxation moved far from the starting structure.", "The crystal's relaxation began in space group Pmma with 16 atoms in the primitive cell, and ended within 0.03 Å of the higher symmetry of space group P4/mmm."]}, "run_times": {"this_property": ["Our DFT code, r²SCAN single point with electric field gradients, 2 runs (16 atoms): 23 s (480 k-points) and 27 s (980 k-points) on 16 vCPUs.", "Our DFT code, r²SCAN single point (16 atoms, 480 k-points): 36 s on 16 vCPUs (Intel Xeon).", "Together these used 23 vCPU-minutes."]}}